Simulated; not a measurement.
{"formula": "PrAuSb2", "space_group": "P4/nmm", "property": "orbital make-up of the electronic states", "method": {"name": "r²SCAN+rVV10, with Löwdin's projections of the states", "program": "our DFT code", "known_error": "In our tests on 61 crystals, our DFT code and VASP agreed within 0.05 eV on a centre and 1 point on a share nine times in ten, but another choice of orbitals often changes a share by 10 to 60% of itself, and typically moves a centre by 0.1 eV, or by 0.3 for an early metal's d and 0.7 for a metal's p."}, "notes": ["Our DFT code projects the states on free atoms' orbitals, made orthogonal by Löwdin's method, and our own script averages over energy, so counts and shares are approximate.", "A shell's centre is the mean energy of the middle 80% of its filled states, over all its element's atoms, and its marks are the means around their 10% and 90% points. Its count includes its share of the bonds, so a formally empty shell has one too.", "Energies are from the Fermi level, and states are counted down to −12 eV, or −17 for Pr 5d, Sb 5s and Sb 5p. A shell may have gaps between its marks, so its centre is a mean and needn't be a level. Weight in a distant band can pull a mark far out, and the centre too.", "Densities of states are of both spins, and are converged to about 5%, except beside narrow peaks and in dips. Those at the Fermi level are averaged over about 0.1 eV, so beside a steep edge they take in its tail.", "The rest of the states lies in shells that aren't named, such as most elements' outer s, or in no orbital, as between the atoms. Most metals' empty p shells aren't projected on, so their neighbours' counts and shares take in part of that weight.", "The d shell of Pr is wide enough to take in part of the neighbours' states, so its weight in the filled states and at the Fermi level can be too high.", "These states are calculated without spin–orbit coupling, which would split Au 5d and Sb 5p.", "The remaining notes are on the crystal's structure and ground state.", "Pr is calculated as trivalent, with its 4f electrons held in the core, so their moment and levels are left out. Its PAW file is pslibrary's, regenerated with an added f projector that was set by agreement with VASP.", "The ground state's values with spin–orbit coupling are our DFT code's without it, plus the changes that VASP finds in r²SCAN, since our DFT code can't add it with our PAW files that hold 4f electrons in the core."], "values": {"filled_shells": {"Pr 5d": {"electrons_per_atom": 2.4, "centre_eV": -2.65, "lower_mark_eV": null, "upper_mark_eV": -0.6}, "Au 5d": {"electrons_per_atom": 9.7, "centre_eV": -4.78, "lower_mark_eV": -6.0, "upper_mark_eV": -2.9}, "Sb 5s": {"electrons_per_atom": 1.6, "centre_eV": -9.44, "lower_mark_eV": -11.0, "upper_mark_eV": -4.6}, "Sb 5p": {"electrons_per_atom": 3.5, "centre_eV": -2.92, "lower_mark_eV": -6.2, "upper_mark_eV": -0.7}}, "states_at_the_fermi_level_per_eV_per_atom": 0.29, "mean_states_per_eV_per_atom_in_ranges_from_the_fermi_level": {"−1.5 to 0 eV": 0.49, "−0.3 to 0 eV": 0.33, "0 to 0.3 eV": 0.2, "0 to 1.5 eV": 0.25}, "shares_at_the_fermi_level_percent": {"Sb 5p": 61, "Pr 5d": 21, "Au 5d": 6, "Sb 5s": 5, "the rest": 6}, "states_at_the_fermi_level_per_eV_per_atom_of_its_element": {"Pr 5d": 0.25, "Au 5d": 0.073, "Sb 5s": 0.03, "Sb 5p": 0.35}}, "structure": {"origin_choice": 2, "cell": {"a": 4.403, "c": 10.494}, "sites": [["Pr", "2c", 0.25, 0.25, 0.2564], ["Au", "2a", 0.75, 0.25, 0], ["Sb", "2b", 0.75, 0.25, 0.5], ["Sb", "2c", 0.25, 0.25, 0.8286]], "relaxed_in": "r²SCAN+rVV10", "starting_structure": "a calculated one from the Materials Project"}, "ground_state": {"method": "r²SCAN+rVV10", "program": "our DFT code", "energy_above_hull_meV_per_atom": 31, "magnetic_order_without_4f_moments": "none"}, "notes_on_the_results": {"notes": ["Part of Pr 5d lies far down, among the s bands, which pull its lower mark down to −8.1 eV, so that isn't given as a value.", "Within 1.5 eV of the Fermi level the density of states, per eV and atom and averaged over about 0.1 eV, is highest (0.70) at the upper end of that range. Within 1.5 eV of the Fermi level it is lowest (0.14) at +0.45 eV."]}, "run_times": {"this_property": ["Our DFT code, r²SCAN+rVV10 single point with density of states (8 atoms, 256 k-points, 1,575-point k-mesh for the density of states): 25 s on 16 vCPUs (AMD EPYC)."]}}